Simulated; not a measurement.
{"formula": "AgScF4", "space_group": "P2_1/c", "property": "effective masses", "method": {"name": "r²SCAN without spin–orbit coupling or phonons, as the bare bands' conductivity masses, averaged over each edge's carriers at 300 K", "program": "The DFT code and BoltzTraP2 26.3.1", "known_error": "We have no test on bands as narrow as its holes', whose masses depend strongly on the functional, and whose real carriers often hop as small polarons, while in our tests the electrons' masses of 12 semiconductors were 8% off HSE06's."}, "notes": ["A carrier's mass is the harmonic mean over directions.", "The distance to the next band is the least at one k-point, among the states within 0.1 eV of the edge.", "A density-of-states mass gives the effective density of states at 300 K, and can lie under the conductivity mass where a band isn't parabolic.", "Coordinates of k are in the reciprocal axes of the conventional cell.", "The remaining notes are on the crystal's structure and ground state.", "r²SCAN puts Cu's and Ag's filled d levels too high, so such a compound's gap is typically 1 to 2 eV too narrow, and can close."], "values": {"electron_mass_mₑ": 0.65, "electron_masses_by_direction_mₑ": {"along b": 0.63, "at 13° from [101]": 0.64, "at 16° from [10−1]": 0.69}, "electron_density_of_states_mass_mₑ": 0.65, "effective_density_of_conduction_states_at_300_K_per_cm3": 1.3e+19, "conduction_bottom_at": "Γ", "distance_to_the_next_conduction_band_eV": 1.06, "hole_mass_mₑ": 4.4, "hole_masses_by_direction_mₑ": {"at 12° from the normal to the ab plane": 3.6, "along b": 3.8, "at 12° from a": 7.0}, "hole_density_of_states_mass_mₑ": 3.8, "effective_density_of_valence_states_at_300_K_per_cm3": 1.9e+20, "valence_top_at": "zone-boundary point k = (0.5, 0, 0)", "distance_to_the_next_valence_band_eV": 0.2}, "structure": {"cell": {"a": 5.923, "b": 5.212, "c": 5.621, "beta": 99.41}, "sites": [["Ag", "2a", 0, 0, 0], ["Sc", "2d", 0.5, 0, 0.5], ["F", "4e", 0.1905, 0.1426, 0.3977], ["F", "4e", 0.3978, 0.6931, 0.2809]], "relaxed_in": "r²SCAN", "starting_structure": "a calculated one from the Open Quantum Materials Database"}, "ground_state": {"method": "r²SCAN", "program": "dft", "energy_above_hull_meV_per_atom": 25, "magnetic_order": "none"}, "run_times": {"this_property": ["r²SCAN single point with band energies, 5 runs (12 atoms, 54 k-points): from 6 s (bands at 102 k-points) to 10 s (bands at 320 k-points) on 16 vCPUs (AMD EPYC), summing to 41 s.", "BoltzTraP2, band interpolation and Boltzmann transport (12 atoms, 3 bands, 503 irreducible k-points): 9 s on 4 vCPUs (AMD EPYC).", "Together these used 12 vCPU-minutes."]}}